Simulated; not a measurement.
{"formula": "AgInGeSe4", "space_group": "I-4", "property": "Seebeck coefficient against doping and temperature", "of": {"carriers": "holes"}, "method": {"name": "Boltzmann equation at a constant relaxation time, on r²SCAN's bands with spin–orbit coupling and without rVV10", "program": "The DFT code and BoltzTraP2 26.3.1", "known_error": "In our only tests with gaps over 1 eV in r²SCAN, on three oxides and TiCoSb, whose gaps reach 2.2 eV, it fell short of all 14 measured coefficients, typically by a third."}, "notes": ["BoltzTraP2 interpolated the bands from 177 k-points that symmetry leaves distinct, and misses further points near the edges by about 1 meV.", "Each mass is that of one parabolic band with as many holes and the same conductivity or Seebeck coefficient.", "The values without an axis are for grains of all orientations side by side.", "While one sign of carrier conducts, the coefficient depends on how the relaxation time changes with energy, and not on its length. The second set of values has scattering in proportion to the density of states, which in doped crystals missed measurements by more, nearly always falling short, and sometimes had the wrong sign.", "Doping only moves the Fermi level in the static crystal's bands, which is crude at 10²¹ per cm³. Phonon drag and polarons are left out, and whether the crystal can be so doped or so heated isn't calculated.", "The remaining notes are on the crystal's structure and ground state.", "r²SCAN+rVV10 puts Cu's and Ag's filled d levels too high, so such a compound's gap is typically 0.6 to 1.1 eV too narrow, and can close."], "caution": "Some of these results are doubtful; see the notes after them.", "structure": {"cell": {"a": 6.02, "c": 10.547}, "sites": [["Ag", "2a", 0, 0, 0], ["In", "2b", 0, 0, 0.5], ["Ge", "2c", 0, 0.5, 0.25], ["Se", "8g", 0.2435, 0.2524, 0.356]], "relaxed_in": "r²SCAN+rVV10", "starting_structure": "a calculated one from the Alexandria database"}, "values": {"net_doping_per_cm3": [1e+18, 1e+19, 1e+20, 1e+21], "seebeck_coefficient_microvolt_per_K": {"300 K": [499, 319, 214, 135], "600 K": [735, 538, 349, 179], "900 K": [791, 595, 398, 206]}, "seebeck_coefficient_with_scattering_by_density_of_states_microvolt_per_K": {"300 K": [343, 156, 25, 7], "600 K": [532, 336, 152, 41], "900 K": [580, 440, 247, 91]}, "seebeck_coefficient_by_axis_microvolt_per_K": {"a": {"300 K": [485, 305, 204, 132], "600 K": [726, 530, 342, 176], "900 K": [787, 592, 395, 205]}, "c": {"300 K": [542, 359, 239, 140], "600 K": [752, 555, 363, 184], "900 K": [797, 601, 403, 208]}}, "conductivity_over_relaxation_time_1e18_per_ohm_m_s": {"300 K": [0.03, 0.28, 2.2, 17], "600 K": [0.016, 0.16, 1.5, 13], "900 K": [0.012, 0.12, 1.1, 10]}, "conductivity_over_relaxation_time_by_axis_1e18_per_ohm_m_s": {"a": {"300 K": [0.034, 0.32, 2.3, 17], "600 K": [0.017, 0.16, 1.6, 13], "900 K": [0.012, 0.12, 1.1, 10]}, "c": {"300 K": [0.022, 0.21, 1.9, 17], "600 K": [0.015, 0.15, 1.5, 13], "900 K": [0.012, 0.12, 1.1, 11]}}, "undoped_seebeck_coefficient_microvolt_per_K": {"900 K": -629}, "undoped_seebeck_coefficient_with_scattering_by_density_of_states_microvolt_per_K": {"900 K": -753}, "undoped_seebeck_coefficient_by_axis_microvolt_per_K": {"a": {"900 K": -658}, "c": {"900 K": -535}}, "undoped_conductivity_over_relaxation_time_1e18_per_ohm_m_s": {"900 K": 0.0013}, "undoped_conductivity_over_relaxation_time_by_axis_1e18_per_ohm_m_s": {"a": {"900 K": 0.0015}, "c": {"900 K": 0.00092}}, "undoped_carriers_of_each_sign_per_cm3": {"900 K": 1.1e+16}, "fermi_level_below_the_valence_band_top_eV": {"300 K": [-0.07, -0.01, 0.07, 0.16], "600 K": [-0.26, -0.14, -0.02, 0.12], "900 K": [-0.49, -0.31, -0.13, 0.06]}, "conductivity_mass_in_electron_masses": {"300 K": [0.93, 1.0, 1.3, 1.7], "600 K": [1.8, 1.8, 1.8, 2.1], "900 K": [2.4, 2.4, 2.5, 2.7]}, "seebeck_mass_in_electron_masses": {"300 K": [1.0, 1.2, 2.3, 5.2], "600 K": [3.2, 3.3, 3.5, 4.0], "900 K": [3.4, 3.4, 3.4, 3.4]}, "highest_power_factor_over_relaxation_time_1e10_W_per_m_K2_s": {"300 K": 31, "600 K": 42, "900 K": 44}, "doping_at_that_power_factor_per_cm3": {"300 K": 1e+21, "600 K": 1e+21, "900 K": 1e+21}, "seebeck_coefficient_at_that_power_factor_microvolt_per_K": {"300 K": 135, "600 K": 179, "900 K": 206}, "gap_of_these_bands_eV": 1.39}, "ground_state": {"method": "r²SCAN+rVV10", "program": "dft", "energy_above_hull_meV_per_atom": 19, "magnetic_order": "none"}, "notes_on_the_results": {"notes": ["The bands have a gap of 1.39 eV, against a gap of 1.48 eV without spin–orbit coupling.", "Within 0.3 eV of their top, the valence bands have maxima at Γ (one valley), at Γ (one valley, 0.10 eV lower) and at the zone-boundary point k = (0.5, 0.5, 0) (2 valleys, 0.12 eV lower). Here k is in the reciprocal axes of the conventional cell. Valleys with a barrier of under 15 meV between them count as one.", "At 900 K and light doping, the undoped crystal's own electrons and holes shrink the second set's values, which then hang on the gap.", "The undoped values hang on the gap, and the coefficient above all on the assumption that electrons and holes have the same relaxation time. At 900 K they hold only for a perfect crystal, since a real one's defects can outnumber so few carriers. At 900 K the coefficient can be tens of μV/K off, since the sums count no state over 18 kT from the Fermi level. At 300 and 600 K the gap is too wide for the sums to give them.", "The highest power factor is sought among the dopings of 10¹⁷ to 10²¹ per cm³ that give the coefficient the carriers' own sign, and leave the Fermi level within 0.5 eV of the gap. At 300, 600 and 900 K it is still rising at one of those limits.", "The remaining notes are on the crystal's structure and ground state.", "The crystal lies 19 meV per atom above another structure of this formula, one from the Materials Project in space group I-4 too but with its atoms arranged differently."]}, "run_times": {"this_property": ["r²SCAN single point, 2 runs (7 atoms): 11 s (200 k-points) and 12 s (4×4×4 k-mesh) on 4 vCPUs (AMD EPYC).", "r²SCAN single point with band energies, 2 runs (7 atoms, 4×4×4 k-mesh): 7 s (bands at 3 k-points) and 13 s (bands at 44 k-points) on 4 vCPUs (AMD EPYC).", "r²SCAN+SOC single point with band energies, 3 runs (7 atoms, 4×4×4 k-mesh): from 17 s (bands at 34 k-points) to 63 s (bands at 142 k-points) on 16 vCPUs (Intel Xeon), summing to 1.7 min.", "r²SCAN+SOC single point with band energies (7 atoms, 4×4×4 k-mesh, bands at 3 k-points): 20 s on 4 vCPUs (Intel Xeon).", "BoltzTraP2, band interpolation and Boltzmann transport (7 atoms, 12 bands, 177 irreducible k-points): 15 s on 4 vCPUs (AMD EPYC).", "BoltzTraP2, band interpolation and search for valleys (7 atoms, 12 bands, 177 irreducible k-points): 13 s on 4 vCPUs (AMD EPYC).", "Together these used 34 vCPU-minutes."]}}